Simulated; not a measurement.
{"formula": "CuGaS2", "space_group": "I-42d", "property": "the gap and the moments in a hybrid functional", "method": {"name": "a hybrid functional, starting from the crystal as relaxed in r²SCAN", "program": "dft", "settings": {"hybrid": "PBE0"}, "run_in": "PBE0", "as_run": ["The DFT code calculated the crystal as relaxed in r²SCAN, with no atom moved, in PBE0, which has 25% exact exchange at every range, with the rest of exchange and correlation from PBE."], "in_general": "Bands and any moments are made self-consistent in the hybrid from the ground state's magnetic order, with atoms held and without spin–orbit coupling. The less a crystal screens, the more exact exchange it needs. In our tests against 125 nonmagnetic solids' measured gaps, HSE06 was mostly nearer where PBE0 gave under 5 eV, which averaged 0.5 too wide. PBE0 was nearer above. Beyond 6.5 eV both fell short. The DFT code gives the levels and the moments, and our own scripts find the band edges among them."}, "notes": ["The DFT code calculated the crystal as relaxed in r²SCAN, with no atom moved, in PBE0, which has 25% exact exchange at every range, with the rest of exchange and correlation from PBE."], "structure": {"cell": {"a": 5.319, "c": 10.513}, "sites": [["Cu", "4a", 0, 0, 0], ["Ga", "4b", 0, 0, 0.5], ["S", "8d", 0.2501, 0.25, 0.125]], "relaxed_in": "r²SCAN", "starting_structure": "a measured one from the Crystallography Open Database"}, "values": {"band_gap_by_PBE0_in_eV": 2.81}, "notes_on_the_results": {"notes": ["Band gap (PBE0): 2.81 eV, direct, at Γ. r²SCAN's own gap is 1.25 eV, and direct."]}, "run_times": {"this_calculation": ["PBE0 single point with band energies (8 atoms, 5×5×5 k-mesh, bands at 2 k-points): 51 s on 16 vCPUs (Intel Xeon)."]}}